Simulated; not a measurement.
{"material": "amorphous SiO₂/largely crystalline HfO₂ with an oxide layer of 75% Th and 25% Ge", "family": "dipole layers between amorphous silica and largely crystalline hafnia", "design": {"dopant": "Ge", "codopant": "Th", "share": 75}, "added_cations_1e14_per_cm2": {"Ge": 1.81, "Th": 5.44}, "method": "Learned potentials made this structure. NEP89 quenched the two films, and PET-MAD relaxed them, and then, with every mass set to 25 u, melted the middle of the stack at 5000 K, held it at 3200 K for 4.5 ps, cooled it to 1400 K in 9 ps and then to 100 K, and relaxed it. r²SCAN at 500 eV (PAW, Γ point, dipole correction) then relaxed it for up to 12 steps, towards 0.12 eV/Å. Atoms tagged 0 stayed where the potentials put them, and those tagged 2 moved as one body. The undoped stacks' and crystalline oxides' values were calculated beforehand in the DFT code, with the same PAW files. A threshold shift is the vacuum step of a blank, which is the same stack with a layer of HfO₂, less this stack's.", "check_against_measurements": "This method missed its check: for six elements, differences between mean shifts were 0.32 V off, where 0.25 was allowed and predicting no change gives 0.44. That supports a large change's direction, and not its size. The other quantities are unchecked. No measured shift was compared for Ge. No measured shift was compared for Th.", "limits": "There is no silicon channel, gate metal or fixed charge, and the layer was put at the interface by hand. The potentials have no explicit long-range electrostatics. PET-MAD's energies favour large dipoles more than r²SCAN's do, so it probably exaggerates differences between layers. The slab's free faces can set its gap. The melt's height is fixed by an assumed volume for each oxide, which the added thickness mostly repeats.", "note": "This is one small glass. Its step scatters from glass to glass by 0.6 to 1.2 V, depending on the layer, so only the mean of many is a prediction. A state's shares are as the DFT code divides it among the atoms, and another division would give other shares.", "zero_of_the_shifts": "The blank only adds HfO₂ to HfO₂, which should shift nothing, yet its vacuum step lies 0.26 ± 0.05 V from that of the stack with no layer, for an unknown cause. So the zero of these shifts is unsure by about that much, and those from the blank were mostly more negative than the measured ones.", "threshold_shift_of_all_cells_V": {"mean": -0.305, "standard_error": 0.062, "cells": 126, "mean_from_the_stack_with_no_layer": -0.036}, "r2SCAN": {"vacuum_step_hafnia_less_silica_eV": -1.376, "slab_gap_eV": 4.183, "highest_filled_state_shares": {"Si": 0.0, "O": 0.95, "Hf": 0.05, "Ge": 0.0, "Th": 0.0}, "lowest_empty_state_shares": {"Si": 0.0, "O": 0.34, "Hf": 0.34, "Ge": 0.0, "Th": 0.32}, "threshold_shift_V": 0.525, "largest_force_left_eV_per_angstrom": 0.084, "dopants": {"Ge": {"effective_coordination_number": 3.95, "oxygen_bond_angstrom": 1.758, "share_of_its_oxygens_on_Si": 0.38, "share_of_its_oxygens_on_Hf": 0.38}, "Th": {"effective_coordination_number": 5.69, "oxygen_bond_angstrom": 2.347, "share_of_its_oxygens_on_Si": 0.3, "share_of_its_oxygens_on_Hf": 0.59}}, "Si_O_Si_bridges": 43, "oxygens_on_one_Si": 10, "O_O_bonds": 0}, "structure_from_the_learned_potentials": {"cell_angstrom": [10.5, 10.5, 30.0], "elements": "Si O Si O O O O O O Si O O O O Si Si O Si O Si O O O O Si O Si Si O O Si O O Si Si Si O O O Si O Si O O O Si Si Si Si O O O O O O O O O O O Si Si O O Si O O Si O O O O O O O Hf Hf O O Hf O O O Hf O O Hf O Hf O O Hf O Hf O O Hf Hf O O Hf O O Hf O O O O Hf Hf Hf O O O O O Hf O Hf O O O O O O O O Hf Hf O O O Hf Hf Hf O O O O O O Hf Hf O Ge O Th Th O O Th O Ge O O O Th O Th Th O O O O O O O O", "tags": "000101000011010100011110011110011111011001010010000110010001110111100011112121111121212121212111112212112121222211122122222112111221221212221222111111111111111111111111", "positions_angstrom": [[9.522, 5.212, 6.641], [1.116, 10.161, 7.851], [8.882, 2.516, 6.634], [5.027, 8.89, 15.658], [2.77, 6.05, 5.808], [1.359, 8.335, 18.017], [8.828, 3.955, 5.857], [6.67, 3.954, 9.207], [2.35, 8.626, 5.926], [1.227, 9.735, 6.261], [1.977, 8.63, 10.661], [10.103, 2.543, 12.5], [7.623, 1.512, 6.367], [4.601, 8.055, 10.5], [9.323, 7.994, 6.58], [3.519, 4.749, 9.327], [2.025, 3.406, 5.546], [4.542, 7.228, 9.091], [2.175, 1.933, 7.596], [2.337, 10.102, 11.248], [0.128, 1.151, 9.421], [1.167, 0.3, 12.132], [1.139, 4.289, 11.631], [5.944, 7.46, 8.272], [6.15, 8.318, 6.892], [3.723, 9.948, 12.075], [1.728, 7.028, 10.871], [9.579, 7.751, 9.671], [2.665, 0.564, 9.95], [8.635, 5.38, 8.008], [1.447, 2.0, 6.139], [6.788, 5.746, 12.062], [4.877, 3.438, 14.652], [8.231, 6.381, 11.819], [10.057, 3.978, 11.718], [0.655, 1.455, 13.191], [1.71, 0.561, 5.418], [4.131, 3.267, 9.693], [6.202, 10.051, 11.021], [3.375, 7.465, 6.376], [9.518, 6.581, 5.798], [6.948, 0.933, 11.496], [7.717, 8.217, 6.473], [4.804, 5.686, 9.423], [3.365, 7.484, 8.002], [2.111, 4.739, 6.522], [5.555, 7.823, 14.59], [8.258, 4.146, 8.983], [6.875, 0.624, 7.533], [3.033, 4.495, 7.817], [9.944, 7.774, 8.086], [6.033, 2.21, 11.098], [10.126, 0.664, 14.247], [5.924, 9.937, 6.985], [8.842, 2.826, 8.232], [9.55, 9.298, 10.156], [4.935, 7.755, 5.921], [0.576, 4.932, 7.02], [10.242, 9.147, 5.892], [0.2, 6.878, 10.424], [9.219, 0.288, 9.568], [5.666, 2.732, 9.594], [5.98, 1.523, 8.525], [8.289, 6.928, 10.276], [5.05, 9.108, 11.66], [9.147, 4.076, 10.368], [9.399, 7.228, 18.679], [1.67, 0.915, 8.749], [10.326, 1.927, 6.262], [8.086, 10.448, 8.378], [2.465, 5.842, 10.006], [5.718, 8.562, 13.071], [4.912, 1.481, 16.545], [8.078, 9.065, 20.52], [1.31, 4.701, 24.577], [1.432, 0.059, 18.635], [8.316, 6.146, 23.047], [5.351, 8.922, 19.668], [3.285, 6.472, 18.752], [9.814, 7.92, 20.523], [1.173, 7.006, 20.435], [10.232, 4.869, 18.964], [6.558, 2.31, 22.571], [1.175, 6.263, 18.255], [1.304, 2.258, 24.514], [0.016, 6.536, 16.552], [3.059, 3.553, 24.153], [4.608, 3.544, 20.097], [6.56, 3.56, 24.158], [1.639, 3.533, 20.3], [4.813, 9.952, 24.574], [3.043, 2.198, 20.408], [10.057, 7.553, 22.556], [4.871, 5.209, 19.01], [8.098, 1.26, 20.947], [3.33, 9.89, 18.51], [9.943, 8.573, 17.179], [8.567, 0.251, 19.273], [6.563, 10.28, 22.76], [8.316, 9.958, 24.572], [6.4, 2.285, 20.427], [3.063, 5.024, 22.762], [6.502, 6.484, 18.816], [8.291, 5.387, 18.831], [10.06, 10.279, 22.75], [0.433, 2.719, 16.378], [3.058, 2.303, 22.566], [8.135, 4.965, 16.899], [4.814, 0.895, 23.052], [10.063, 8.807, 24.14], [1.311, 0.892, 23.039], [10.052, 2.307, 22.56], [7.134, 7.58, 14.998], [8.633, 7.627, 12.793], [8.337, 6.391, 20.874], [8.312, 2.265, 24.523], [4.814, 6.143, 23.05], [8.274, 1.484, 16.026], [3.065, 8.806, 24.144], [6.574, 7.558, 22.565], [3.067, 7.552, 22.561], [3.065, 10.276, 22.753], [4.807, 4.704, 24.582], [6.734, 1.166, 18.744], [10.311, 9.596, 19.503], [1.313, 7.51, 24.509], [4.807, 1.1, 20.94], [0.728, 3.185, 18.557], [6.61, 7.658, 20.486], [8.323, 7.514, 24.522], [6.562, 5.031, 22.768], [8.364, 1.049, 10.718], [8.311, 0.899, 23.045], [1.312, 6.138, 23.043], [5.514, 4.882, 13.369], [4.806, 2.261, 24.527], [9.552, 8.451, 15.226], [4.818, 7.511, 24.52], [8.312, 4.708, 24.578], [10.062, 5.025, 22.758], [4.861, 6.515, 20.904], [6.568, 8.808, 24.15], [10.059, 3.554, 24.149], [1.314, 9.952, 24.564], [2.286, 5.02, 12.786], [4.928, 4.319, 17.266], [8.196, 9.506, 13.933], [2.873, 3.171, 15.781], [8.155, 9.546, 17.625], [4.823, 6.422, 14.374], [6.562, 3.125, 16.233], [0.336, 10.46, 16.799], [10.001, 1.312, 15.968], [10.074, 1.546, 18.773], [1.879, 2.016, 14.047], [2.389, 1.896, 18.349], [8.924, 6.015, 15.014], [7.224, 0.791, 13.07], [5.388, 10.112, 17.534], [3.24, 8.218, 20.181], [3.879, 4.606, 12.249], [1.934, 4.541, 17.488], [2.005, 4.763, 14.468], [1.999, 6.736, 12.437], [7.289, 4.51, 14.487], [1.805, 0.539, 20.63], [7.114, 3.911, 19.426], [9.33, 5.25, 12.534]]}, "structure_after_r2SCAN": {"cell_angstrom": [10.5, 10.5, 30.0], "elements": "Si O Si O O O O O O Si O O O O Si Si O Si O Si O O O O Si O Si Si O O Si O O Si Si Si O O O Si O Si O O O Si Si Si Si O O O O O O O O O O O Si Si O O Si O O Si O O O O O O O Hf Hf O O Hf O O O Hf O O Hf O Hf O O Hf O Hf O O Hf Hf O O Hf O O Hf O O O O Hf Hf Hf O O O O O Hf O Hf O O O O O O O O Hf Hf O O O Hf Hf Hf O O O O O O Hf Hf O Ge O Th Th O O Th O Ge O O O Th O Th Th O O O O O O O O", "tags": "000101000011010100011110011110011111011001010010000110010001110111100011112121111121212121212111112212112121222211122122222112111221221212221222111111111111111111111111", "positions_angstrom": [[9.522, 5.212, 6.641], [1.116, 10.161, 7.851], [8.882, 2.516, 6.634], [4.711, 8.642, 15.576], [2.77, 6.05, 5.808], [1.04, 8.068, 18.033], [8.828, 3.955, 5.857], [6.67, 3.954, 9.207], [2.35, 8.626, 5.926], [1.227, 9.735, 6.261], [1.924, 8.589, 10.633], [9.97, 2.508, 12.523], [7.623, 1.512, 6.367], [4.543, 8.057, 10.486], [9.323, 7.994, 6.58], [3.499, 4.74, 9.338], [2.025, 3.406, 5.546], [4.542, 7.228, 9.091], [2.175, 1.933, 7.596], [2.259, 10.064, 11.216], [0.111, 1.14, 9.415], [1.039, 0.256, 12.026], [1.021, 4.245, 11.608], [5.944, 7.46, 8.272], [6.15, 8.318, 6.892], [3.625, 9.932, 12.079], [1.678, 6.985, 10.85], [9.545, 7.732, 9.669], [2.656, 0.534, 9.941], [8.635, 5.38, 8.008], [1.447, 2.0, 6.139], [6.672, 5.672, 11.988], [4.676, 3.282, 14.517], [8.094, 6.368, 11.771], [9.952, 3.946, 11.737], [0.492, 1.34, 13.128], [1.71, 0.561, 5.418], [4.125, 3.252, 9.654], [6.105, 10.048, 11.014], [3.375, 7.465, 6.376], [9.518, 6.581, 5.798], [6.887, 0.912, 11.488], [7.717, 8.217, 6.473], [4.777, 5.69, 9.452], [3.365, 7.484, 8.002], [2.111, 4.739, 6.522], [5.312, 7.63, 14.494], [8.258, 4.146, 8.983], [6.875, 0.624, 7.533], [3.033, 4.495, 7.817], [9.944, 7.774, 8.086], [6.014, 2.226, 11.092], [9.965, 0.478, 14.122], [5.924, 9.937, 6.985], [8.842, 2.826, 8.232], [9.53, 9.278, 10.151], [4.935, 7.755, 5.921], [0.576, 4.932, 7.02], [10.242, 9.147, 5.892], [0.142, 6.84, 10.428], [9.204, 0.274, 9.581], [5.661, 2.738, 9.577], [5.98, 1.523, 8.525], [8.23, 6.914, 10.235], [4.954, 9.106, 11.652], [9.091, 4.047, 10.372], [9.025, 6.948, 18.565], [1.67, 0.915, 8.749], [10.326, 1.927, 6.262], [8.086, 10.448, 8.378], [2.399, 5.801, 9.972], [5.568, 8.496, 13.054], [4.606, 1.283, 16.37], [7.698, 8.799, 20.39], [0.906, 4.442, 24.434], [1.072, -0.19, 18.551], [7.911, 5.887, 22.904], [4.972, 8.632, 19.493], [2.942, 6.172, 18.623], [9.432, 7.656, 20.393], [0.794, 6.701, 20.357], [9.858, 4.588, 18.839], [6.154, 2.051, 22.428], [0.831, 5.96, 18.168], [0.899, 1.999, 24.371], [-0.262, 6.307, 16.485], [2.654, 3.294, 24.01], [4.218, 3.282, 19.963], [6.156, 3.301, 24.014], [1.24, 3.274, 20.175], [4.409, 9.693, 24.431], [2.655, 1.965, 20.284], [9.652, 7.294, 22.413], [4.549, 4.927, 18.86], [7.701, 1.003, 20.807], [2.966, 9.658, 18.408], [9.633, 8.321, 17.127], [8.184, -0.012, 19.146], [6.159, 10.021, 22.617], [7.911, 9.699, 24.428], [6.003, 2.024, 20.293], [2.659, 4.765, 22.619], [6.153, 6.228, 18.661], [7.918, 5.112, 18.712], [9.655, 10.02, 22.607], [0.078, 2.495, 16.262], [2.653, 2.044, 22.423], [7.801, 4.663, 16.782], [4.409, 0.636, 22.908], [9.658, 8.548, 23.997], [0.906, 0.633, 22.896], [9.647, 2.048, 22.417], [6.853, 7.347, 14.964], [8.397, 7.609, 12.761], [7.948, 6.129, 20.738], [7.907, 2.006, 24.38], [4.409, 5.884, 22.907], [7.989, 1.039, 15.81], [2.66, 8.546, 24.001], [6.169, 7.299, 22.422], [2.662, 7.293, 22.418], [2.66, 10.017, 22.61], [4.403, 4.445, 24.439], [6.366, 0.927, 18.589], [9.919, 9.334, 19.358], [0.908, 7.251, 24.366], [4.415, 0.835, 20.792], [0.353, 2.914, 18.423], [6.235, 7.396, 20.342], [7.918, 7.255, 24.379], [6.158, 4.772, 22.625], [8.315, 1.006, 10.728], [7.906, 0.64, 22.902], [0.908, 5.879, 22.9], [5.376, 4.684, 13.194], [4.401, 2.002, 24.384], [9.268, 8.221, 15.184], [4.414, 7.252, 24.377], [7.908, 4.45, 24.435], [9.657, 4.766, 22.614], [4.492, 6.247, 20.761], [6.164, 8.549, 24.007], [9.654, 3.295, 24.006], [0.909, 9.693, 24.421], [2.194, 4.948, 12.746], [4.611, 4.029, 17.128], [7.92, 9.437, 14.022], [2.689, 2.976, 15.72], [7.824, 9.274, 17.502], [4.62, 6.231, 14.148], [6.312, 2.86, 16.033], [0.055, 10.193, 16.689], [9.74, 1.047, 15.852], [9.68, 1.285, 18.616], [1.713, 1.847, 14.012], [2.028, 1.633, 18.246], [8.623, 5.846, 14.929], [7.085, 0.768, 13.066], [4.982, 9.9, 17.446], [2.853, 7.908, 20.042], [3.727, 4.455, 12.098], [1.593, 4.258, 17.399], [1.901, 4.618, 14.403], [1.965, 6.674, 12.41], [7.1, 4.236, 14.333], [1.395, 0.298, 20.53], [6.7, 3.68, 19.327], [9.205, 5.232, 12.515]]}, "run_times": ["melt and quench of 2 cells with the learned potential PET-MAD, 64 runs (168 atoms): 3,576 to 6,918 s each on 4 vCPUs (AMD EPYC, Intel Xeon).", "r²SCAN relaxation, 127 runs (168 atoms): 183 to 1,219 s each on 16 vCPUs (AMD EPYC, Intel Xeon).", "HSE06 single point, 4 runs (168 atoms): 518 to 1,259 s each on 16 vCPUs (AMD EPYC, Intel Xeon)."]}